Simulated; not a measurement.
{"formula": "TlCr5Se8", "space_group": "C2/m", "property": "relaxed structure and ground state", "method": {"name": "BLYP", "program": "dft", "in_general": "The crystal is relaxed with density functional theory in a plane-wave PAW code, using BLYP, a GGA functional, with spin. DFT starts from a learned potential's guess (PET-MAD or PET-OMat) where that lies near the starting structure, and from the starting structure too where the guess goes far. A few collinear magnetic orders are tried wherever a moment survives, and the relaxation keeps the starting symmetry unless such an order lowers it. All this is at 0 K, for perfectly ordered crystals, without zero-point energy, spin–orbit coupling, a Hubbard U or long-range dispersion forces.", "caveats": ["Spin–orbit coupling, which is left out, may narrow or close this gap. In our tests on 202 insulators with thallium, pooled over methods from PBE and r²SCAN to hybrids and G₀W₀, it took 0.15 eV off the gap in the median, and up to 1.0."]}, "values": {"volume_Å3_per_atom": 23.44, "density_g_per_cm3": 5.55, "formation_energy_eV_per_atom": -0.557, "band_gap_eV": 0.55, "least_direct_gap_eV": 0.74, "magnetic_order": "antiferromagnetic", "net_spin_moment_μB_per_formula_unit": 0.0, "largest_atomic_spin_moment_μB": 2.81}, "structure": {"cell": {"a": 19.56, "b": 3.761, "c": 9.295, "beta": 106.31}, "sites": [["Tl", "2a", 0, 0, 0], ["Cr", "2d", 0, 0.5, 0.5], ["Cr", "4i", 0.1593, 0, 0.4812], ["Cr", "4i", 0.2058, 0, 0.8297], ["Se", "4i", 0.0762, 0, 0.6487], ["Se", "4i", 0.2599, 0, 0.344], ["Se", "4i", 0.3272, 0, 0.0181], ["Se", "4i", 0.4152, 0, 0.67]], "relaxed_in": "BLYP", "starting_structure": "a measured one from the Crystallography Open Database", "before_relaxation": {"space_group": "C2/m", "cell": {"a": 18.699, "b": 3.594, "c": 8.942, "beta": 104.7}, "sites": [["Tl", "2a", 0, 0, 0], ["Cr", "2d", 0, 0.5, 0.5], ["Cr", "4i", 0.1571, 0, 0.4819], ["Cr", "4i", 0.2046, 0, 0.8336], ["Se", "4i", 0.0738, 0, 0.6613], ["Se", "4i", 0.2604, 0, 0.3425], ["Se", "4i", 0.3319, 0, 0.007], ["Se", "4i", 0.415, 0, 0.6789]]}}, "measured": ["Measured at an unlisted temperature: a = 18.699 Å, b = 3.594 Å, c = 8.942 Å and β = 104.70° (Klepp and Boller, Journal of Solid State Chemistry 48, 388, 1983; COD 1536714). The relaxed volume is 12.9% larger. In the measured cell, the relaxed fractional coordinates put every atom within 0.15 Å of its measured place."], "notes_on_the_results": {"notes": ["Relaxed TlCr₅Se₈: space group C2/m, 14 atoms in the primitive cell, 23.44 Å³ per atom, 5.55 g/cm³", "Neighbours: Tl has 10 Se (4 at 3.58, 4 at 3.91 and 2 at 3.95 Å) and 2 Tl at 3.76 Å. Cr1 has 6 Se (4 at 2.55 and 2 at 2.59 Å) [CrSe₆ octahedron, angles 85 to 95°]. Cr2 and Cr3 have 6 Se at 2.52 to 2.69 Å [CrSe₆ octahedron, angles 84 to 97°]. Se1 has 4 Cr (3 at 2.55 and 1 at 2.62 Å) and 1 Tl at 3.95 Å. Se2 has 5 Cr (1 at 2.63, 2 at 2.68 and 2 at 2.69 Å). Se3 and Se4 have 3 Cr at 2.52 to 2.59 Å and 2 Tl at 3.58 to 3.91 Å. The shortest Cr–Cr distance is 3.11 Å.", "Formation energy: −0.557 eV per atom, from hcp Tl (space group P6_3/mmc), antiferromagnetic bcc Cr (space group Im-3m) and trigonal Se (space group P3_121).", "Magnetism: antiferromagnetic, with no net moment. Spins are opposed in all of the Cr2–Cr3 pairs at 3.11 Å and in none of the Cr3–Cr3 pairs at 3.67 Å. The moments within atomic spheres, whose radii are about 0.4 of each atom's shortest bond and so grow with it, are Cr1 ±2.81, Cr2 ±2.80, Cr3 ±2.79, Se1 ±0.06, Se3 ±0.11, Se4 ±0.10 μB.", "This is the lowest state found from 30 collinear starts. On the structure relaxed from parallel spins, rougher runs with fewer k-points give the states these energies in meV per Cr, by the share of pairs that are opposed: parallel, 0; this order (all of Cr2–Cr3 at 3.25 Å, none of Cr3–Cr3 at 3.66 Å, none of Cr1–Cr2 at 3.68 Å, all of Cr2–Cr2 at 3.97 Å, all of Cr1–Cr3 at 4.72 Å and all of Cr2–Cr3 at 4.97 Å), +4.4; none of Cr2–Cr3 at 3.25 Å, none of Cr3–Cr3 at 3.66 Å, none of Cr1–Cr2 at 3.68 Å, all of Cr2–Cr2 at 3.97 Å, none of Cr1–Cr3 at 4.72 Å and none of Cr2–Cr3 at 4.97 Å, +7.2. With each relaxed and with the full k-points, this state lies 2.3 meV per Cr below parallel spins. The list leaves out further states, from +9.1 up.", "Band gap (BLYP): 0.55 eV, indirect. The least direct gap is 0.74 eV. That is in the zone of the magnetic cell, which is twice as large as the crystal's primitive cell and folds its bands. Spin–orbit coupling, which is left out, may narrow or close this gap. In our tests on 202 insulators with thallium, pooled over methods from PBE and r²SCAN to hybrids and G₀W₀, it took 0.15 eV off the gap in the median, and up to 1.0."]}, "run_times": {"this_calculation": ["BLYP single point, 11 runs (14 atoms): from 13 s to 61 s (both of those: 60 k-points, spin-polarised, light settings) on 4 vCPUs, summing to 6.3 min.", "BLYP single point, 24 runs (spin-polarised): from 8 s (28 atoms, 30 k-points, light settings) to 26 s (56 atoms, 20 k-points, light settings) on 16 vCPUs, summing to 5.2 min.", "BLYP relaxation, 7 runs (spin-polarised): from 14 s (14 atoms, 150 k-points, 2 steps) to 54 s (28 atoms, 48 k-points, 7 steps) on 16 vCPUs, summing to 3.2 min.", "BLYP single point with band energies, 2 runs (28 atoms, 75 k-points, spin-polarised): 35 s (bands at 41 k-points) and 58 s (bands at 83 k-points) on 16 vCPUs (AMD EPYC).", "Together these used 3.1 vCPU-hours."]}}